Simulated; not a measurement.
{"formula": "P", "space_group": "Cmce", "property": "Seebeck coefficient against doping and temperature", "of": {"carriers": "electrons"}, "method": {"name": "Boltzmann equation at a constant relaxation time, on r²SCAN's bands with spin–orbit coupling and without rVV10", "program": "The DFT code and BoltzTraP2 26.3.1", "known_error": "In our tests on six undoped semimetals at 300 K, it had the wrong sign in four, and missed the measured coefficients by 9 to 177 μV/K. In our tests on 18 doped crystals with gaps under 1 eV in r²SCAN, it missed 76 measured coefficients by 24 μV/K in the median, and nine in ten by under 100."}, "notes": ["BoltzTraP2 interpolated the bands from 296 k-points that symmetry leaves distinct, and misses further points near the edges by about 6 meV.", "Each mass is that of one parabolic band with as many electrons and the same conductivity or Seebeck coefficient. Those are of the electrons alone, and count the undoped crystal's own among them.", "While one sign of carrier conducts, the coefficient depends on how the relaxation time changes with energy, and not on its length. The second set of values has scattering in proportion to the density of states, which in doped crystals missed measurements by more, nearly always falling short, and sometimes had the wrong sign.", "Doping only moves the Fermi level in the static crystal's bands, which is crude at 10²¹ per cm³. Phonon drag and polarons are left out, and whether the crystal can be so doped or so heated isn't calculated."], "caution": "Some of these results are doubtful; see the notes after them.", "values": {"net_doping_per_cm3": [1e+18, 1e+19, 1e+20, 1e+21], "seebeck_coefficient_microvolt_per_K": {"300 K": [-36, -101, -86, -42], "600 K": [-28, -101, -154, -78], "900 K": [-40, -75, -189, -110]}, "seebeck_coefficient_with_scattering_by_density_of_states_microvolt_per_K": {"300 K": [-32, -29, 19, 7], "600 K": [0, -13, 2, 0], "900 K": [19, 13, -4, -5]}, "seebeck_coefficient_by_axis_microvolt_per_K": {"a": {"300 K": [-17, -174, -150, -47], "600 K": [-108, -227, -227, -83], "900 K": [-140, -187, -263, -116]}, "b": {"300 K": [-119, -145, -85, -34], "600 K": [-99, -169, -155, -65], "900 K": [-83, -120, -195, -93]}, "c": {"300 K": [-21, -84, -72, -45], "600 K": [1, -63, -132, -83], "900 K": [-7, -37, -163, -116]}}, "conductivity_over_relaxation_time_1e18_per_ohm_m_s": {"300 K": [0.94, 2.0, 10, 70], "600 K": [2.3, 2.6, 9.7, 66], "900 K": [4.5, 4.6, 9.3, 60]}, "conductivity_over_relaxation_time_by_axis_1e18_per_ohm_m_s": {"a": {"300 K": [0.095, 0.22, 3.9, 52], "600 K": [0.48, 0.6, 4.3, 48], "900 K": [1.5, 1.6, 4.7, 43]}, "b": {"300 K": [0.44, 1.4, 10, 62], "600 K": [1.5, 1.9, 9.2, 56], "900 K": [3.2, 3.4, 8.3, 50]}, "c": {"300 K": [2.3, 4.4, 17, 97], "600 K": [5.0, 5.3, 16, 93], "900 K": [8.7, 8.7, 15, 87]}}, "undoped_seebeck_coefficient_microvolt_per_K": {"300 K": -1, "600 K": -18, "900 K": -36}, "undoped_seebeck_coefficient_with_scattering_by_density_of_states_microvolt_per_K": {"300 K": -19, "600 K": 2, "900 K": 19}, "undoped_seebeck_coefficient_by_axis_microvolt_per_K": {"a": {"300 K": 34, "600 K": -91, "900 K": -134}, "b": {"300 K": -81, "600 K": -88, "900 K": -78}, "c": {"300 K": 11, "600 K": 9, "900 K": -3}}, "undoped_conductivity_over_relaxation_time_1e18_per_ohm_m_s": {"300 K": 0.92, "600 K": 2.3, "900 K": 4.5}, "undoped_conductivity_over_relaxation_time_by_axis_1e18_per_ohm_m_s": {"a": {"300 K": 0.096, "600 K": 0.48, "900 K": 1.5}, "b": {"300 K": 0.39, "600 K": 1.4, "900 K": 3.2}, "c": {"300 K": 2.3, "600 K": 5.0, "900 K": 8.7}}, "undoped_carriers_of_each_sign_per_cm3": {"300 K": 1.8e+18, "600 K": 7.9e+18, "900 K": 2.1e+19}, "fermi_level_above_the_conduction_band_bottom_eV": {"300 K": [0.01, 0.07, 0.21, 0.45], "600 K": [0.0, 0.03, 0.17, 0.43], "900 K": [-0.02, 0.0, 0.12, 0.4]}, "conductivity_mass_in_electron_masses": {"300 K": [0.11, 0.14, 0.28, 0.4], "600 K": [0.2, 0.21, 0.29, 0.43], "900 K": [0.28, 0.29, 0.33, 0.47]}, "seebeck_mass_in_electron_masses": {"300 K": [0.17, 0.19, 0.65, 1.4], "600 K": [0.34, 0.37, 0.7, 1.3], "900 K": [0.63, 0.65, 0.84, 1.3]}, "highest_power_factor_over_relaxation_time_1e10_W_per_m_K2_s": {"300 K": 13, "600 K": 40, "900 K": 72}, "doping_at_that_power_factor_per_cm3": {"300 K": 1e+21, "600 K": 9e+20, "900 K": 9e+20}, "seebeck_coefficient_at_that_power_factor_microvolt_per_K": {"300 K": -42, "600 K": -81, "900 K": -113}, "with_a_coefficient_of_at_least_100_microvolt_per_K": {"highest_power_factor_over_relaxation_time_1e10_W_per_m_K2_s": {"300 K": 2.1, "600 K": 38}, "doping_at_that_power_factor_per_cm3": {"300 K": 1e+19, "600 K": 5e+20}, "seebeck_coefficient_at_that_power_factor_microvolt_per_K": {"300 K": -100, "600 K": -100}}, "gap_of_these_bands_eV": 0.0}, "structure": {"cell": {"a": 3.302, "b": 10.695, "c": 4.467}, "sites": [["P", "8f", 0, 0.0991, 0.0851]], "relaxed_in": "r²SCAN+rVV10", "starting_structure": "a measured one from the Crystallography Open Database"}, "ground_state": {"method": "r²SCAN+rVV10", "program": "dft", "energy_above_hull_meV_per_atom": 0, "magnetic_order": "none"}, "notes_on_the_results": {"notes": ["The undoped crystal's own electrons and holes change the coefficient by 10 μV/K or more up to 10¹⁹ per cm³ at 300 K, up to 10¹⁹ at 600 K and up to 10²⁰ at 900 K, and the second set's often at heavier doping and lower temperature too. Those values hang on the gap, and on giving electrons and holes the same relaxation time. r²SCAN can close a real gap. HSE06 gives these bands a gap of 0.41 eV.", "The bands have next to no gap or overlap, against a gap or overlap of under 0.05 eV without spin–orbit coupling. A narrow gap or an overlap can change much with the method, and these results with it.", "Within 0.3 eV of their bottom, the conduction bands have minima at the zone-boundary point k = (0, 1, 0) (one valley) and at a point near k = (0.32, 0.6, 0) (4 valleys, 0.18 eV higher). Here k is in the reciprocal axes of the conventional cell. Valleys with a barrier of under 15 meV between them count as one.", "If the real crystal has a gap, even HSE06 may leave it too narrow or closed, since the structure was relaxed without one, which can move the bonds that set it.", "The undoped values hang on the gap, and the coefficient above all on the assumption that electrons and holes have the same relaxation time. At 600 and 900 K the two sets disagree even in its sign, so the bands alone don't settle it.", "The values without an axis are for grains of all orientations side by side. It can conduct under 5% as well along a as it does at best, so the coefficient there is of little use, and a few carriers of the other sign can set it.", "The highest power factor is sought among the dopings of 10¹⁷ to 10²¹ per cm³ that give the coefficient the carriers' own sign, and leave the Fermi level within 0.5 eV of the gap. At 300 K it is still rising at one of those limits. At 300 and 600 K its coefficient is under 100 μV/K in size, so the carriers' own conduction of heat would leave a poor thermoelectric.", "The remaining notes are on the crystal's structure and ground state.", "The ground state's bands, in r²SCAN+rVV10, touch or overlap only slightly, and that functional can close a real gap."]}, "run_times": {"this_property": ["r²SCAN single point, 2 runs (4 atoms): 2 s (144 k-points) and 15 s (2,646 k-points) on 4 vCPUs.", "r²SCAN single point with band energies, 2 runs (4 atoms, 576 k-points): 4 s (bands at 4 k-points) and 12 s (bands at 429 k-points) on 4 vCPUs.", "r²SCAN single point with band energies (4 atoms, 576 k-points, bands at 1,475 k-points): 11 s on 16 vCPUs (Intel Xeon).", "r²SCAN+SOC single point with band energies, 4 runs (4 atoms, 648 k-points): from 6 s (bands at 56 k-points) to 15 s (bands at 99 k-points) on 16 vCPUs (AMD EPYC), summing to 40 s.", "BoltzTraP2, band interpolation and Boltzmann transport (4 atoms, 4 bands, 296 irreducible k-points): 16 s on 4 vCPUs (AMD EPYC).", "BoltzTraP2, band interpolation and search for valleys (4 atoms, 4 bands, 296 irreducible k-points): 14 s on 4 vCPUs (AMD EPYC).", "Together these used 18 vCPU-minutes."]}}